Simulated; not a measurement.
{"formula": "ZnS", "space_group": "P6_3mc", "property": "point defect", "of": {"defect": "Zn on S's site", "site": ["S", "2a", 0, 0, 0.2751]}, "method": {"name": "r²SCAN supercell at one k-point, searched from several starting structures in PBEsol, corrected for its size, and set against HSE06's band edges", "program": "VASP 6.6.1, with our DFT code for the band edges and the permittivity, and pydefect 0.10.1 for the correction", "known_error": "This sort of defect wasn't checked systematically, but donors' levels deeper than 0.1 eV were 0.4 eV from measured ones on average, and anion vacancies' 0.6 eV; formation energies were 0.5 eV off for Schottky and Frenkel pairs, nearly all in halides, and a like calculation of neutral oxygen vacancies was 0.8 eV off."}, "notes": ["The remaining notes are on the crystal's structure and ground state.", "The gap in r²SCAN is typically 20 to 30% too narrow, by our tests."], "caution": "Some of these results are doubtful; see the notes after them.", "structure": {"cell": {"a": 3.811, "c": 31.137}, "sites": [["Zn", "2a", 0, 0, 0], ["Zn", "2a", 0, 0, 0.2002], ["Zn", "2b", "1/3", "2/3", 0.1001], ["Zn", "2b", "1/3", "2/3", 0.4001], ["Zn", "2b", "1/3", "2/3", 0.8001], ["S", "2a", 0, 0, 0.0749], ["S", "2a", 0, 0, 0.2751], ["S", "2b", "1/3", "2/3", 0.1752], ["S", "2b", "1/3", "2/3", 0.475], ["S", "2b", "1/3", "2/3", 0.8751]], "relaxed_in": "r²SCAN", "starting_structure": "a measured one from the Crystallography Open Database"}, "values": {"host_band_gap_eV": 3.38, "stable_charges": [2, 1, 0, -1], "transition_levels": [{"charges": "+2/+1", "above_valence_band_eV": 1.74, "below_conduction_band_eV": 1.64}, {"charges": "+1/0", "above_valence_band_eV": 1.96, "below_conduction_band_eV": 1.42}, {"charges": "0/-1", "above_valence_band_eV": 2.89, "below_conduction_band_eV": 0.49}], "formation_energy_with_fermi_level_at_valence_band_top_eV": {"+2": -0.66, "+1": 1.08, "0": 3.04, "-1": 5.93, "-2": 9.36}, "formation_energy_with_fermi_level_in_mid_gap_eV": 2.72, "growth_for_these_energies": {"favours_the_defect": "most", "chemical_potentials_from_elements_at_0_K_eV": {"Zn": 0.0, "S": -1.96}, "in_equilibrium_with": ["elemental Zn"]}, "opposite_growth": {"chemical_potentials_from_elements_at_0_K_eV": {"Zn": -1.96, "S": 0.0}, "in_equilibrium_with": ["elemental S"], "adds_to_formation_energy_eV": 3.92}, "unpaired_electrons": {"+2": 0, "+1": 1, "0": 0, "-1": 1}, "capture_of_a_carrier": {"charge_before": 1, "captures": "hole", "zero_phonon_line_eV": 1.74, "relaxation_energy_eV": 0.56, "mean_phonon_energy_meV": 26, "huang_rhys_factor": 21.5, "classical_barrier_to_nonradiative_capture_eV": 0.62, "emission_peak_if_radiative_eV": 1.18, "emission_width_at_300_K_eV": 0.42}}, "ground_state": {"method": "r²SCAN", "program": "our DFT code", "energy_above_hull_meV_per_atom": 0, "magnetic_order": "none"}, "notes_on_the_results": {"notes": ["Charges from +2 to −4 were calculated, in a supercell of 180 atoms whose images lie 11.4 Å apart. There, at one mean-value k-point, away from Γ, VASP relaxed 22 defect structures with PBEsol, and then, with r²SCAN, the best at each charge that the defect held. A relaxation stops, often at its first step in the second functional, once it is predicted to gain under 4 meV more in the first or 8 meV in the second, and that gain is counted. One that runs out of steps may have up to 50 meV left. The size correction (after Kumagai and Oba) uses a static permittivity of 8.5 to 8.6 by axis. Of three sites it is on the one that is lowest at a charge of −4, by 0.00 and 0.03 eV in PBEsol. Its other charges were started only there, and on another site its levels may differ. Of the five sites that S has, only three were calculated.", "Aligned by the mean electrostatic potential, HSE06's valence-band top lies 0.46 eV below r²SCAN's, and its conduction-band bottom 0.20 eV above r²SCAN's, whose gap is 2.72 eV with the supercell's settings. Unless it is said below, a deep level stays put while those edges move, so its depth changes by that edge's shift.", "At a charge of −1, with one unpaired electron and 65% of the atoms' spin on three Zn, it has 4 Zn at 2.32 to 2.44 Å, where S had 4 Zn at 2.33 Å, and lies 0.3 Å off the site, and one Zn atom has moved 0.9 Å off its site. At a charge of 0, it has 4 Zn at 2.39 to 2.48 Å, where S had 4 Zn at 2.33 Å, and lies 0.3 Å off the site, and 2 Zn atoms have moved 0.6 to 0.7 Å off their sites. At a charge of +1, with one unpaired electron and 67% of the atoms' spin on three Zn, it has 4 Zn at 2.44 to 2.81 Å, where S had 4 Zn at 2.33 Å. At a charge of +2, it has 4 Zn at 2.77 to 2.81 Å, where S had 4 Zn at 2.33 Å.", "At a charge of +1 the defect can capture a hole from the valence-band top, which frees 1.74 eV. The atoms then move, by 4.4 amu^½ Å in mass-weighted distance, and give 0.56 eV to phonons, so the emission peaks at 1.18 eV. Of that relaxation, 0.03 eV is the correction for the cell's size, mostly for the ions' polarisation beyond it. The motion and its forces are only those within the cell. By the forces that set off that motion, the phonons' mean energy is 26 meV, and so the Huang–Rhys factor is 21. That makes the band 0.29 eV wide at half its height in the cold, and 0.42 eV at 300 K. The two states' parabolas cross 0.62 eV up, which is the classical barrier to capture without light. Any error in HSE06's gap passes into these energies. Stiff modes rule the phonons' mean energy, so the Huang–Rhys factor is a lower bound. In our tests in GaN, this method's emission peaks were 0.15 to 0.9 eV too low.", "With the Fermi level less than 0.33 eV above the valence-band top its energy is below zero, so it would form until it had pushed the Fermi level back.", "The charge +1 is stable by only 0.11 eV, which is within this method's error, so it may not be stable at all. Only the nearest neighbours are listed, so longer bonds may be left out. HSE06 often makes so wide a gap too narrow, by a few tenths of an eV or, in the widest, by over 2 eV, so levels may lie further from one edge or both than is given, and one just inside the true gap may be missed. The edges' error also passes into the formation energies of charged states, and of those with a shallow or localised carrier.", "Another form of this crystal is 1 meV per atom lower, so this one may be unstable to a distortion that this supercell can't hold."]}, "run_times": {"this_property": ["Our DFT code, r²SCAN single point (20 atoms, 36 k-points): 9 s on 4 vCPUs (AMD EPYC).", "Our DFT code, HSE06 single point (20 atoms, 36 k-points): 36 s on 16 vCPUs (AMD EPYC).", "Our DFT code, r²SCAN single point with band energies (20 atoms, 64 k-points, bands at 4 k-points): 15 s on 4 vCPUs (AMD EPYC).", "Our DFT code, r²SCAN DFPT Γ-point phonons, permittivity and Born charges with their ground state (20 atoms, 49 k-points, further k-points of its own for the field's response): 92 s on 16 vCPUs (AMD EPYC).", "pydefect, finite-size charge corrections, 25 runs: 2 to 5 s each on 4 vCPUs, summing to 82 s.", "Its runs, timed or not, include those on the perfect crystal, and any on an element, but not those behind its hull of competing phases."]}}